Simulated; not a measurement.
{"formula": "IrZn2", "space_group": "Pnma", "property": "orbital make-up of the electronic states", "method": {"name": "r²SCAN, with Löwdin's projections of the states", "program": "our DFT code", "known_error": "In our tests on 61 crystals, our DFT code and VASP agreed within 0.05 eV on a centre and 1 point on a share nine times in ten, but another choice of orbitals often changes a share by 10 to 60% of itself, and typically moves a centre by 0.1 eV, or by 0.3 for an early metal's d and 0.7 for a metal's p."}, "notes": ["Our DFT code projects the states on free atoms' orbitals, made orthogonal by Löwdin's method, and our own script averages over energy, so counts and shares are approximate.", "A shell's centre is the mean energy of the middle 80% of its filled states, over all its element's atoms, and its marks are the means around their 10% and 90% points. Its count includes its share of the bonds, so a formally empty shell has one too.", "In our tests against measurement (in arXiv:1505.05245 and arXiv:2007.11150), r²SCAN put the d states of Zn and Cd 1.6 to 3.2 eV too high.", "Energies are from the Fermi level, and states are counted down to −12 eV, or −17 for Zn 3d. A shell may have gaps between its marks, so its centre is a mean and needn't be a level. Weight in a distant band can pull a mark far out, and the centre too.", "Densities of states are of both spins, and are converged to about 5%, except beside narrow peaks and in dips. Those at the Fermi level are averaged over about 0.1 eV, so beside a steep edge they take in its tail.", "These states are calculated without spin–orbit coupling, which would split Ir 5d."], "caution": "Some of these results are doubtful; see the notes after them.", "structure": {"cell": {"a": 5.151, "b": 4, "c": 7.955}, "sites": [["Ir", "4c", 0.1409, 0.25, 0.1205], ["Zn", "4c", 0.1404, 0.25, 0.7826], ["Zn", "4c", 0.1419, 0.25, 0.4486]], "relaxed_in": "r²SCAN", "starting_structure": "a calculated one from the Alexandria database"}, "values": {"filled_shells": {"Ir 5d": {"electrons_per_atom": 8.6, "centre_eV": -2.31, "lower_mark_eV": -5.4, "upper_mark_eV": -0.7}, "Zn 3d": {"electrons_per_atom": 10.0, "centre_eV": -7.16, "lower_mark_eV": -7.8, "upper_mark_eV": -6.3}}, "states_at_the_fermi_level_per_eV_per_atom": 0.3, "mean_states_per_eV_per_atom_in_ranges_from_the_fermi_level": {"−1.5 to 0 eV": 0.78, "−0.3 to 0 eV": 0.36, "0 to 0.3 eV": 0.3, "0 to 1.5 eV": 0.17}, "shares_at_the_fermi_level_percent": {"Ir 5d": 53, "Zn 3d": 3, "the rest": 44}, "states_at_the_fermi_level_per_eV_per_atom_of_its_element": {"Ir 5d": 0.47, "Zn 3d": 0.013}}, "ground_state": {"method": "r²SCAN", "program": "our DFT code", "energy_above_hull_meV_per_atom": 36, "magnetic_order": "none"}, "notes_on_the_results": {"notes": ["Within 1.5 eV of the Fermi level the density of states, per eV and atom and averaged over about 0.1 eV, is highest (1.12) at −1.15 eV. Within 1.5 eV of the Fermi level it is lowest (0.10) at +1.10 eV.", "The rest of the states lies in shells that aren't named, such as most elements' outer s, or in no orbital, as between the atoms. At the Fermi level it is so large that the named shells are a poor description. Most metals' empty p shells aren't projected on, so their neighbours' counts and shares take in part of that weight.", "The remaining notes are on the crystal's structure and ground state.", "Another structure of this formula, one from OQMD in space group Cmcm, lies 30 meV per atom below the crystal."]}, "run_times": {"this_property": ["Our DFT code, r²SCAN single point with density of states (12 atoms, 315 k-points, 1,989-point k-mesh for the density of states): 40 s on 16 vCPUs (Intel Xeon)."]}}